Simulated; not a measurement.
{"formula": "Ag3AsS4", "space_group": "Pmn2_1", "property": "core-level shift in X-ray photoemission", "of": {"line": "S 2p", "reference": "2H-TaS₂, in space group 194"}, "method": {"name": "r²SCAN without spin–orbit coupling, with a core electron taken out of one atom in a supercell of 32 atoms, and the valence electrons relaxed (ΔSCF). Our own script subtracts the reference crystal's result", "program": "VASP 6.6.1, with our DFT code and pydefect 0.10.1 for a charged supercell's images", "known_error": "In our tests on 31 lines of mostly covalent crystals with a gap and no oxygen or halogen, it missed the measured shifts by 0.3 eV on average, usually too high, and by about 0.9 in diamond, AlN and ZnS, while in ionic oxides most shifts were about 1 eV too high."}, "notes": ["The hole leaves the supercell charged. The screening part includes a correction of +0.31 eV for its periodic images, with the electrons' permittivity of 7.4 to 7.6 that our DFT code gives in r²SCAN.", "Counted from the valence band's top, as the known error's measurements of such crystals are too, a shift tells as much of that top as of the atom's charge. Counted from the Fermi level, as most spectra are, the line would lie higher by up to that top's real distance from the conduction band. The top is r²SCAN's, whose error differs between kinds of state, so a small shift between two crystals with unlike tops may be the functional's.", "The sites of S are numbered as the structure lists them, and a value without a site is the mean over its atoms.", "A positive shift is a higher binding energy than the reference's. The initial-state part is from the level's depth in the ground state, and the screening part is positive where the hole is screened less well than in the reference. Satellites, vibrations and surfaces are left out.", "The level's depth is from the crystal's own cell, and the screening part from two runs of the supercell with the same settings, with the hole and without. There the hole's atom is a species of its own, and the others may have softer PAW files.", "The reference was calculated at its measured structure.", "The remaining notes are on the crystal's structure and ground state.", "r²SCAN puts Cu's and Ag's filled d levels too high, so such a compound's gap is typically 0.6 to 1.1 eV too narrow, and can close."], "structure": {"cell": {"a": 7.818, "b": 6.987, "c": 6.613}, "sites": [["Ag", "2a", 0, 0.1499, 0], ["Ag", "4b", 0.2326, 0.3091, 0.4593], ["As", "2a", 0, 0.8141, 0.4786], ["S", "2a", 0, 0.1026, 0.6098], ["S", "2a", 0, 0.8133, 0.1478], ["S", "4b", 0.2293, 0.6589, 0.5833]], "relaxed_in": "r²SCAN", "starting_structure": "a measured one from the Crystallography Open Database"}, "values": {"binding_energy_from_the_valence_band_top_eV": 161.55, "binding_energy_shift_eV": 0.74, "initial_state_part_eV": 0.4, "screening_part_eV": 0.34, "binding_energy_from_the_valence_band_top_by_site_eV": {"S1": 161.56, "S2": 161.47, "S3": 161.58}, "binding_energy_shift_by_site_eV": {"S1": 0.75, "S2": 0.66, "S3": 0.77}, "initial_state_part_by_site_eV": {"S1": 0.4, "S2": 0.28, "S3": 0.46}, "screening_part_by_site_eV": {"S1": 0.35, "S2": 0.38, "S3": 0.31}, "counted_from": "the valence band's top", "reference_counted_from": "the Fermi level"}, "ground_state": {"method": "r²SCAN", "program": "our DFT code", "energy_above_hull_meV_per_atom": 0, "magnetic_order": "none"}, "run_times": {"this_property": ["Our DFT code, r²SCAN DFPT permittivity and Born charges with their ground state (16 atoms, 96 k-points, 1,440-point k-mesh for the field's response in a reduced basis): 12 min on 16 vCPUs (Intel Xeon).", "pydefect, image-charge correction: 2 s on 4 vCPUs (AMD EPYC).", "Its runs, timed or not, include those on its reference."]}}